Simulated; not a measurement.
{"formula": "YMgGa", "space_group": "P-62m", "property": "phonon-limited electrical resistivity", "method": {"name": "An attempt at harmonic phonons and their coupling to the electrons by linear response in r²SCAN, without spin–orbit coupling, and then at the Boltzmann equation, whose result our own script scales to the converged plasma energy", "program": "dft"}, "notes": ["The DFT code relaxed the crystal again in r²SCAN, where its volume is the same. Linear response gave its harmonic phonons and their coupling to the electrons, on a mesh that stands for a supercell 13 Å wide. The electrons' smearing of 0.4 eV, with which the phonons were calculated, can hide a weak charge-density wave. For the sums over the Fermi surface, the phonons and their coupling were interpolated onto a much denser mesh."], "caution": "Some of these results are doubtful; see the notes after them.", "values": {"resistivity_300K_microohm_cm": null}, "structure": {"cell": {"a": 7.269, "c": 4.425}, "sites": [["Y", "3f", 0.426, 0, 0], ["Mg", "3g", 0.757, 0, 0.5], ["Ga", "1a", 0, 0, 0], ["Ga", "2d", "1/3", "2/3", 0.5]], "relaxed_in": "r²SCAN", "starting_structure": "a measured one from the Crystallography Open Database"}, "ground_state": {"method": "r²SCAN", "program": "dft", "energy_above_hull_meV_per_atom": 0, "magnetic_order": "none"}, "notes_on_the_results": {"notes": ["No value is given. It is a semimetal or a poor metal, with a plasma energy of 1.5 eV in r²SCAN, whose few carriers depend too much on the functional and the mesh.", "The run's numbers follow all the same. They may be far off.", "By the Boltzmann equation, phonons give a perfect crystal 39.5 μΩ cm at 300 K, as the inverse of its mean conductivity. It is 73.8 in the plane of a and b, and 20.5 along c.", "Carriers, in r²SCAN: a plasma energy of 1.48 eV, 0.10 states per eV per atom at the Fermi level, and a root mean square speed of 0.44 × 10⁶ m/s. The plasma energy is a root mean square over directions. It is 1.09 in the plane of a and b, and 2.04 along c. The density of states is averaged over much less than 0.1 eV, and a mean over that range differs from it.", "Scattering: λ = 0.07, and λ_tr = 0.07 with each collision counted by how much it turns the current. Half of λ_tr comes from phonons under 17.3 meV. The lifetime, by Drude's formula, is 56.8 fs.", "In μΩ cm, the resistivity is 1207 λ_tr over the square of the plasma energy in eV, times 0.96 for how fully 300 K excites the phonons, and times 1.02 for the rest: the current favours the states that scatter least, and the bands change within kT of the Fermi level. With only the temperature and the phonons' excitation changed, as in Ziman's formula, it rises by 0.358% per K at 300 K, and falls to 6.6 μΩ cm at 77 K, where that formula errs high. Half of the resistivity at 77 K comes from phonons under 15.2 meV.", "The mean free path, weighted by the current, is 26.3 nm. A square wire 8 nm wide along c, the best of three directions at right angles, would have 43.8 μΩ cm, if its walls scatter every electron diffusely. That isn't converged, so it isn't among the values.", "By Drude's formula, the resistivity is scaled from the plasma energy on the Fermi surface's mesh to the converged one. The mean free path isn't scaled, and its change with the mesh isn't given. With an eighth of the points on the mesh for the Fermi surface, the resistivity comes out 7% higher, and changes by up to 9% along single directions, and the wire's differs by 57%. The density of states on the mesh for the Fermi surface is 16% below the converged one, so λ is probably about as much too low. The figure that is given for the states at the Fermi level is the converged one, and not the mesh's. The phonons' own mesh wasn't refined. At q = (0, 0, 0.5) and q = (0.5, 0, 0.5) in the reciprocal axes of the cell that is given, where a distortion would double the primitive cell, the phonons are merely interpolated, so an instability there could be missed."], "on_the_method": {"known_error": "In our tests it gave 0.35 to 1.6 times the measured resistivities of 37 compounds, and typically 0.85 times. Those runs had passed the checks that this one failed."}}, "run_times": {"this_property": ["r²SCAN single point, 2 runs (9 atoms): 6 s (80 k-points) and 17 s (539 k-points) on 4 vCPUs (AMD EPYC).", "r²SCAN relaxation (9 atoms, 225 k-points, 3 steps): 12 s on 4 vCPUs (AMD EPYC).", "r²SCAN DFPT electron–phonon coupling with its ground state, Boltzmann resistivity and Eliashberg equations (9 atoms, 324 k-points, 12-point q-mesh, 2,592-point fine k- and q-mesh): 48 min on 60 vCPUs (Intel Xeon).", "Together these used 48 vCPU-hours."]}}